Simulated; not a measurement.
{"formula": "NaLiSe", "space_group": "Pnma", "property": "infrared spectrum", "method": {"name": "r²SCAN, from the harmonic vibrations at Γ and the Born charges", "program": "dft", "known_error": "In our tests of r²SCAN on 200 measured infrared and Raman lines of 41 crystals, half of the frequencies were within 1.6% and nine in ten within 7%, soft ones worst, but no intensity was compared with a measurement."}, "notes": ["By symmetry, the optical modes are 6Ag + 3B1g + 6B2g + 3B3g, seen in Raman spectra alone; 5B1u + 2B2u + 5B3u, seen in infrared spectra alone; and 3Au, seen in neither.", "Only a few kinds of bond are examined in naming a mode's motion, so it may also stretch others.", "The lines are at their harmonic, transverse frequencies. Stability away from Γ wasn't calculated. Intensities are areas, averaged over directions and for a mole of the formula as it's written. A relative one has the largest as 100, and is null where symmetry forbids the line. Brackets give the direction of the field that is absorbed. Only the main shares of the kinetic energy are given.", "The remaining notes are on the crystal's structure and ground state.", "The gap in r²SCAN is typically 20 to 30% too narrow, by our tests."], "values": {"infrared_active_lines": 12, "strongest_line_cm-1": 325, "its_intensity_km_per_mol": 127, "total_intensity_km_per_mol": 682, "highest_polar_longitudinal_frequency_cm-1": 381, "lines": [{"frequency_cm-1": 79, "symmetry": "Ag", "relative_intensity": null, "raman_active": true, "kinetic_energy": "Se 87%"}, {"frequency_cm-1": 90, "symmetry": "Au", "relative_intensity": null, "raman_active": false, "kinetic_energy": "Se 97%"}, {"frequency_cm-1": 96, "symmetry": "B3g", "relative_intensity": null, "raman_active": true, "kinetic_energy": "Se 97%"}, {"frequency_cm-1": 104, "symmetry": "B1u (∥ c)", "relative_intensity": 7, "raman_active": false, "kinetic_energy": "Se 88%"}, {"frequency_cm-1": 108, "symmetry": "B1g", "relative_intensity": null, "raman_active": true, "kinetic_energy": "Se 87%"}, {"frequency_cm-1": 116, "symmetry": "Ag", "relative_intensity": null, "raman_active": true, "kinetic_energy": "Se 71%, Na 29%"}, {"frequency_cm-1": 118, "symmetry": "B3u (∥ a)", "relative_intensity": 0, "raman_active": false, "kinetic_energy": "Na 51%, Se 48%"}, {"frequency_cm-1": 124, "symmetry": "B2g", "relative_intensity": null, "raman_active": true, "kinetic_energy": "Se 82%, Na 17%"}, {"frequency_cm-1": 135, "symmetry": "Au", "relative_intensity": null, "raman_active": false, "kinetic_energy": "Na 99%"}, {"frequency_cm-1": 138, "symmetry": "B3u (∥ a)", "relative_intensity": 24, "raman_active": false, "kinetic_energy": "Na 61%, Se 36%"}, {"frequency_cm-1": 144, "symmetry": "B2g", "relative_intensity": null, "raman_active": true, "kinetic_energy": "Se 89%"}, {"frequency_cm-1": 144, "symmetry": "Ag", "relative_intensity": null, "raman_active": true, "kinetic_energy": "Na 70%, Se 30%"}, {"frequency_cm-1": 145, "symmetry": "B1u (∥ c)", "relative_intensity": 77, "raman_active": false, "kinetic_energy": "Na 74%, Se 24%"}, {"frequency_cm-1": 147, "symmetry": "B1g", "relative_intensity": null, "raman_active": true, "kinetic_energy": "Na 85%"}, {"frequency_cm-1": 150, "symmetry": "B3g", "relative_intensity": null, "raman_active": true, "kinetic_energy": "Na 99%"}, {"frequency_cm-1": 151, "symmetry": "B2u (∥ b)", "relative_intensity": 79, "raman_active": false, "kinetic_energy": "Na 77%, Se 23%"}, {"frequency_cm-1": 160, "symmetry": "B3u (∥ a)", "relative_intensity": 56, "raman_active": false, "kinetic_energy": "Na 61%, Se 37%"}, {"frequency_cm-1": 160, "symmetry": "B2g", "relative_intensity": null, "raman_active": true, "kinetic_energy": "Na 78%, Se 17%"}, {"frequency_cm-1": 164, "symmetry": "Ag", "relative_intensity": null, "raman_active": true, "kinetic_energy": "Na 84%"}, {"frequency_cm-1": 182, "symmetry": "B1u (∥ c)", "relative_intensity": 8, "raman_active": false, "kinetic_energy": "Na 78%"}, {"frequency_cm-1": 185, "symmetry": "B2g", "relative_intensity": null, "raman_active": true, "kinetic_energy": "Na 86%"}, {"frequency_cm-1": 273, "symmetry": "B3u (∥ a)", "relative_intensity": 79, "raman_active": false, "kinetic_energy": "Li 94%", "motion": "stretches Li–Se"}, {"frequency_cm-1": 303, "symmetry": "B2g", "relative_intensity": null, "raman_active": true, "kinetic_energy": "Li 99%", "motion": "stretches Li–Se"}, {"frequency_cm-1": 308, "symmetry": "Ag", "relative_intensity": null, "raman_active": true, "kinetic_energy": "Li 96%", "motion": "stretches Li–Se"}, {"frequency_cm-1": 309, "symmetry": "B1u (∥ c)", "relative_intensity": 57, "raman_active": false, "kinetic_energy": "Li 87%", "motion": "stretches Li–Se"}, {"frequency_cm-1": 315, "symmetry": "Au", "relative_intensity": null, "raman_active": false, "kinetic_energy": "Li 96%", "motion": "stretches Li–Se"}, {"frequency_cm-1": 318, "symmetry": "Ag", "relative_intensity": null, "raman_active": true, "kinetic_energy": "Li 96%", "motion": "stretches Li–Se"}, {"frequency_cm-1": 325, "symmetry": "B2u (∥ b)", "relative_intensity": 100, "raman_active": false, "kinetic_energy": "Li 94%", "motion": "stretches Li–Se"}, {"frequency_cm-1": 336, "symmetry": "B1g", "relative_intensity": null, "raman_active": true, "kinetic_energy": "Li 96%", "motion": "stretches Li–Se"}, {"frequency_cm-1": 343, "symmetry": "B3g", "relative_intensity": null, "raman_active": true, "kinetic_energy": "Li 97%", "motion": "stretches Li–Se"}, {"frequency_cm-1": 355, "symmetry": "B1u (∥ c)", "relative_intensity": 36, "raman_active": false, "kinetic_energy": "Li 91%", "motion": "stretches Li–Se"}, {"frequency_cm-1": 361, "symmetry": "B2g", "relative_intensity": null, "raman_active": true, "kinetic_energy": "Li 92%", "motion": "stretches Li–Se"}, {"frequency_cm-1": 370, "symmetry": "B3u (∥ a)", "relative_intensity": 12, "raman_active": false, "kinetic_energy": "Li 94%", "motion": "stretches Li–Se"}]}, "structure": {"cell": {"a": 7.143, "b": 4.241, "c": 7.718}, "sites": [["Na", "4c", 0.0149, 0.25, 0.1833], ["Li", "4c", 0.1428, 0.25, 0.5715], ["Se", "4c", 0.2777, 0.25, 0.8926]], "relaxed_in": "r²SCAN", "starting_structure": "a calculated one from the Materials Project"}, "ground_state": {"method": "r²SCAN", "program": "dft", "energy_above_hull_meV_per_atom": 0, "magnetic_order": "none"}, "notes_on_the_results": {"notes": ["The Born charges, as means over directions and each element's atoms, are 1.11 for Na, 0.93 for Li and −2.05 for Se."]}, "run_times": {"this_property": ["r²SCAN DFPT Γ-point phonons, permittivity and Born charges with their ground state (12 atoms, 54 k-points, further k-points of its own for the field's response): 29 s on 16 vCPUs (AMD EPYC)."]}}